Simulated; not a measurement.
{"formula": "Ca2Ag4Al5", "space_group": "Fmmm", "property": "optical response and colour of a metal", "method": {"name": "r²SCAN", "program": "dft", "known_error": "In our tests on 21 metals, its reflectance near 633 nm missed the measured one by 4 percentage points in the median, but by 19 to 28 in copper, TiN and AuAl₂, and in an earlier test by 38 in VN."}, "notes": ["The spectrum is that of independent particles, without local fields or spin–orbit coupling. The free electrons' damping isn't calculated, but taken as 0.1 eV. The transitions between bands are smeared by 0.1 eV, and their lifetimes, which would smooth peaks and dips, are left out.", "A reflectance is a flat surface's at normal incidence, and the colour is that of its mirror reflection in daylight. They and ε are means over polarisations. The film is free-standing and has that mean ε, and the sunlight is AM1.5G. The sphere is far smaller than the wavelength, and a value for a range is a mean over photon energy.", "r²SCAN puts the filled d bands of Ag too high, so any transitions from them begin too low, in a true metal by some tenths of an eV.", "The lowest plasmon is taken as the first energy at which ε₁ rises through zero with an ε₂ under 2, or under 5 if that zero is sharp. The strongest peak of energy loss can lie far higher. Over 8 eV ε₁ often grazes zero, so the plasmon can be many eV wide, and another zero could have counted. Its energy hasn't been tested against measurement."], "structure": {"cell": {"a": 5.46, "b": 9.471, "c": 17.239}, "sites": [["Ca", "8i", 0, 0, 0.379], ["Ag", "16m", 0, 0.1634, 0.1297], ["Al", "4a", 0, 0, 0], ["Al", "8e", 0.25, 0.25, 0], ["Al", "8f", 0.25, 0.25, 0.25]], "relaxed_in": "r²SCAN", "starting_structure": "a calculated one from the Alexandria database"}, "values": {"unscreened_plasma_energy_of_free_electrons_eV": 3.64, "least_unscreened_plasma_energy_over_polarisations_eV": 3.14, "polarisation_of_plasmon_and_onset": "along a", "lowest_plasmon_eV": 11.35, "interband_onset_eV": null, "reflectance_percent": {"450 nm": 59, "550 nm": 58, "633 nm": 59, "650 nm": 59}, "permittivity_at_633_nm": {"ε1": -5.0, "ε2": 20}, "interband_ε2": {"0.5 eV": 84, "0.75 eV": 58, "1 eV": 35, "1.25 eV": 31, "1.5 eV": 27, "2 eV": 20, "3 eV": 11, "5 eV": 3.9}, "plasmonic_quality_−ε1/ε2_at_633_nm": 0.25, "colour_CIELAB": {"L*": 81, "a*": 1, "b*": 0, "C*": 1}, "sunlight_absorbed_by_an_opaque_piece_percent": 37, "daylight_through_a_10_nm_film_percent": 23, "width_of_hyperbolic_range_eV": 0.0, "absorption_of_a_small_sphere_in_water_um2_per_um3": {"400 to 700 nm": 17, "700 to 1350 nm": 4.9}, "mean_interband_ε2_from_800_to_2500_nm": 45}, "ground_state": {"method": "r²SCAN", "program": "dft", "energy_above_hull_meV_per_atom": 55, "magnetic_order": "none"}, "notes_on_the_results": {"notes": ["The free electrons' plasma energy is 3.64 eV (4.1 along a, 3.6 along b and 3.1 along c). The plasmon is given for light polarised along a, where the crystal conducts best. That polarisation's ε₁ first rises through zero at 1.11 eV, but with an ε₂ of 32 that is too damped to count as a plasmon. The lowest zero that is sharp, or has little loss, is the plasmon at 11.35 eV.", "For light polarised along a, the ε₂ of the transitions between bands is already over 1 at 0.3 eV, the lowest energy that is looked at, so no onset is given. A clear window, in which it stays under 1 just above the plasmon, is looked for only where the plasmon lies under 5 eV.", "At 633 nm, depending on the polarisation, it reflects 64% along a, 54% along b and 58% along c, a contrast of 10 points.", "The absorption of a small sphere of it in water has no strong, clear peak between 0.5 and 5 eV, but rises to 135 μm² per μm³ by 5 eV. The sphere's plasmon needs ε₁ near −3.5 and a small ε₂.", "From 1.11 eV to 1.36 eV, ε₁ is negative for one polarisation and positive for another, and that is the widest of several such stretches. But to count as hyperbolic it has to be larger in size than ε₂ in both, and no such range is 0.05 eV wide. Within that stretch it comes nearest at 1.24 eV, where ε is 4.4 + 35i along a, −17 + 25i along b and −3.4 + 37i along c."]}, "run_times": {"this_property": ["r²SCAN single point with independent-particle optics (11 atoms, 320 k-points, 160-point k-mesh for the optics, 131 bands, k·p interpolation between the k-points): 2.3 min on 4 vCPUs (AMD EPYC)."]}}